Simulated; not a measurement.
{"property": "adsorption energy", "adsorbate": "HfI4", "adsorbate_name": "hafnium tetraiodide", "adsorbate_formula": "HfI4", "surface": "bare monoclinic HfO₂(-111)", "series": ["Adsorption of compounds of Hf on bare monoclinic HfO₂(-111), changing the ligands", "Adsorption of the compounds MI4 on bare monoclinic HfO₂(-111), changing the central atom M", "Adsorption of HfI4 on bare oxides, changing the oxide", "Adsorption of HfI4 on monoclinic HfO₂(-111), changing how the surface is ended"], "definition": "The energy of the slab with one adsorbate, less those of the relaxed clean slab and the free adsorbate, so that a negative one means binding. It has no zero-point, thermal or spin–orbit term.", "method": "Plane-wave PAW DFT, with a dipole correction and Gaussian smearing of 0.01 eV, extrapolated to none. r²SCAN+rVV10 relaxed the slabs at a cutoff of 570 eV with the Γ point. rev-vdW-DF2, RPBE-D3, HSE06-D3 and ωB97M-V are self-consistent single points on those structures, at 510 eV (570 for ωB97M-V). D3 is the dftd3 library's, with zero damping for RPBE and Becke–Johnson damping for HSE06. The free adsorbate is in a box, at Γ. The DFT code's cutoffs are the middle of a smooth edge, and its single points have its search for lower electronic states. The slab's runs have no spin, and that with the adsorbate was tested for a magnetic state.", "slab": "The slab was cut from the bulk crystal, with 3 trilayers, of which the lowest is held. Its back is bare and relaxed. Its cell has 72 O and 36 Hf, and one adsorbate on one side, which is 0.76 per nm².", "search": "The learned potential PET-MAD with D3 and another learned potential proposed poses from 208 starts and 48 further moves. DFT took a few steps in 10 trials, and went on to relax 2. The search was for the whole molecule, and didn't look for its reactions, whose products may lie much lower. Starts were put in contact, so a barrier may lie between the gas and a structure here.", "known_errors": "Against 25 measured energies of small molecules on bare MgO, TiO₂ and ZnO, r²SCAN+rVV10 passed our check. It missed them by 0.12 eV on average (20% of their mean), always binding too strongly, and changes between like cases by 0.08 eV (23%). The other methods' errors in the energies were 9% in rev-vdW-DF2, 17% in RPBE-D3, 24% in HSE06-D3 and 19% in ωB97M-V. None of those adsorbates had Hf or I, so this case counts as unchecked. In 76 adsorptions of molecules on silicon and, less often, its oxide and nitride, mostly weak ones, the mean differences from our values corrected to CCSD(T) were 8% (0.05 eV) for r²SCAN+rVV10, 10% for rev-vdW-DF2, 12% for ωB97M-V, 15% for RPBE-D3 and 17% for HSE06-D3. In 70 random cases, two searches that were at least as thorough as this one differed by over 0.05 eV in five (by up to 1.2 eV, or about 50%), and in a sixth only one of them found a minimum with the molecule whole. So a lower structure is missed in a few per cent or more. In 25 cases, 1.3 to 2 times the area moved the energy by 0.02 eV on average (1%), and 0.19 at most. In 27 cases on nine crystalline faces, a slab half as thick again moved it by 0.01 eV on average (1%) and 0.08 at most, but on rutile TiO₂(110) the thickness moved it by up to 0.3 eV (12%).", "adsorption_energy_eV": {"r²SCAN+rVV10": -3.89, "rev-vdW-DF2": -3.26, "RPBE-D3": -3.07, "HSE06-D3": -4.55, "ωB97M-V": -4.31}, "agreement": "The 5 functionals agree on the sign. They span 1.48 eV, or 38% of r²SCAN+rVV10's value.", "log10_of_the_desorption_rate_per_s": {"about": "Only an estimate, which takes the binding energy for the barrier. Its prefactor of 1e16 per second is assumed, and could be off by two or three powers of ten. Each 0.1 eV of error in the energy is about another, and r²SCAN+rVV10 mostly binds too strongly, so the true rate is probably higher, and may lie outside the range. A reaction may come first.", "150 °C": {"r²SCAN+rVV10": -30, "range_over_the_functionals": [-38, -21]}, "300 °C": {"r²SCAN+rVV10": -18, "range_over_the_functionals": [-24, -11]}}, "in_r²SCAN+rVV10": {"geometry": {"about": "A bond here is a distance within 0.4 Å of the sum of two covalent radii, or 0.3 Å with H.", "binding": "Its Hf is bonded to 2 O of the surface; 2 of its I are each bonded to 1 Hf of the surface; 1 of its I is bonded to 2 Hf of the surface.", "bonds_to_the_surface": {"adsorbate Hf (which had bonds to 4 I) to surface O (which had bonds to 2 Hf)": {"ang": [1.98], "bond_index_ICOBI": [0.91]}, "adsorbate Hf (which had bonds to 4 I) to surface O (which had bonds to 3 Hf)": {"ang": [2.1], "bond_index_ICOBI": [0.59]}, "adsorbate I (which had bonds to 1 Hf) to surface Hf (which had bonds to 6 O)": {"ang": [3.03, 3.18, 3.22, 3.33], "bond_index_ICOBI": [0.46, 0.35, 0.33, null]}}, "height_of_its_lowest_Hf_over_the_outermost_O_ang": 1.38, "its_most_changed_bonds_free_and_adsorbed_ang": {"Hf–I": [[2.661, 3.012], [2.661, 2.95], [2.661, 2.927], [2.661, 2.74]]}, "largest_move_in_the_slab_but_for_H_ang": {"O": 0.39}, "shortest_distance_to_its_periodic_images_ang": 6.76}, "parts_of_the_energy_eV": {"straining_the_slab": 2.77, "straining_the_adsorbate": 2.66, "joining_the_two_in_those_shapes": -9.32}, "rVV10's_term_within_the_whole_eV": -0.91, "bader_charges_e": {"net_on_the_adsorbate's_atoms": -0.03, "at_its_closest_bonds_before_and_after": {"surface O (which had bonds to 2 Hf)": [-1.25, -1.32], "adsorbate Hf (which had bonds to 4 I)": [2.0, 2.34], "surface O (which had bonds to 3 Hf)": [-1.35, -1.38], "adsorbate I (which had bonds to 1 Hf)": [-0.5, -0.59]}}, "dipole_of_the_free_adsorbate_debye": 0.01, "shift_of_the_vacuum_level_on_adsorption_eV": 0.88, "vibrations": {"about": "Harmonic and unscaled. The slab is fixed but for atoms bonded to the adsorbate (unless 6.5 or more times as heavy as their partner), so some modes are partly the slab's. The zero-point change is with all of it fixed. The adsorbed list has only modes with over 12% of their kinetic energy on the adsorbate, so it may lack the Hf–O stretching against the surface, in which mostly the slab's lighter atom moves. Modes against the surface are rough, and those under 100 cm⁻¹ aren't listed.", "free_per_cm": [218, 217, 217, 166], "adsorbed_per_cm": [205, 197, 195, 166, 159, 142, 116, 108, 103], "change_of_zero_point_energy_on_adsorption_eV": 0.02}, "other_relaxed_structures": [{"binding": "Its Hf is bonded to 1 O of the surface; 2 of its I are each bonded to 1 Hf of the surface; 1 of its I is bonded to 2 Hf of the surface.", "closest_bonds": ["adsorbate Hf (which had bonds to 4 I) to surface O (which had bonds to 2 Hf), 1.89 Å", "adsorbate I (which had bonds to 1 Hf) to surface Hf (which had bonds to 6 O), 3.18 Å"], "energy_from_the_same_zero_eV": -3.54}], "structure": {"about": "In Å, from the slab's nearest atom, with z along the outward normal.", "cell_ang": [[11.87, 0.0, 0.0], [-4.945, 11.033, 0.0], [0.0, 0.0, 30.0]], "adsorbate": ["Hf 1.47 -0.07 1.32", "I 4.26 0.55 1.98", "I 0.27 -0.32 3.77", "I 1.15 2.86 1.52", "I 1.66 -3.07 1.45"], "nearest_atoms_of_the_slab": ["O 0.00 0.00 0.00", "O 2.56 -0.67 -0.37", "Hf 1.55 3.07 -1.48", "O 2.90 -4.80 -0.85", "Hf 4.03 0.68 -1.19", "Hf 0.98 -0.88 -1.74", "Hf 0.93 -4.25 -1.46", "O -0.43 2.43 -1.31", "Hf 4.02 -2.94 -0.90", "O 3.54 2.68 -0.82", "O -0.27 -2.44 -1.39", "O 0.41 4.82 -1.30", "O 5.14 -1.17 -1.05", "O 1.94 1.08 -2.07", "O 2.15 -2.63 -2.20", "O 6.04 1.17 -1.30"]}}, "orbital_levels_from_the_vacuum_eV": {"about": "A thin slab's edges differ from a thick crystal's, and may be those of either face. An empty level within 1.2 eV of the vacuum is left out.", "r²SCAN+rVV10": {"clean_slab_over_the_whole_zone": {"highest_filled": -6.84, "lowest_empty": -2.36}, "free_adsorbate": {"highest_filled": -7.1, "lowest_empty": -3.16}, "clean_slab_on_the_mesh": {"highest_filled": -6.86, "lowest_empty": -2.3}, "with_the_adsorbate_on_the_mesh": {"highest_filled": -6.81, "lowest_empty": -3.68, "shares_of_those_on_the_adsorbate": [0.91, 0.61]}}, "HSE06": {"clean_slab_over_the_whole_zone": {"highest_filled": -7.52, "lowest_empty": -1.91}, "free_adsorbate": {"highest_filled": -7.51, "lowest_empty": -2.93}, "with_the_adsorbate_on_the_mesh": {"highest_filled": -7.2, "lowest_empty": -3.36, "shares_of_those_on_the_adsorbate": [0.92, 0.63]}}}, "runs_below": "They are those on the slab with its adsorbate, and any that ran out of memory. The references' had like inputs, and are left out with their warnings. The first steps were stopped after six on purpose, which the DFT code can call a failure.", "run_times": ["relaxations with a learned potential, and not DFT (113 atoms): 20 s on one shared H100.", "search for poses with the learned potential PET-MAD-S 1.6.0 and D3 (113 atoms): 1,289 s on 16 vCPUs (AMD EPYC).", "r²SCAN+rVV10 first steps from several poses in the DFT code, 3 runs (113 atoms): 296 to 693 s each on 8 vCPUs (AMD EPYC, Intel Xeon).", "r²SCAN+rVV10 relaxation (113 atoms): 148 s on 8 vCPUs (Intel Xeon).", "r²SCAN+rVV10 forces at displaced structures, for vibrations, in the DFT code (113 atoms): 4,503 s on 8 vCPUs (Intel Xeon).", "r²SCAN+rVV10 single point, 2 runs (113 atoms): 314 to 712 s each on 8 vCPUs (AMD EPYC, Intel Xeon).", "rev-vdW-DF2 and RPBE single points (113 atoms): 67 s on 8 vCPUs (Intel Xeon).", "HSE06 single point (113 atoms): 983 s on 8 vCPUs (Intel Xeon).", "run in the DFT code that needed more memory: 2,055 s on 8 vCPUs (Intel Xeon).", "ωB97M-V single point (113 atoms): 1,421 s on 16 vCPUs (AMD EPYC)."]}